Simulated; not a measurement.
{"material": "amorphous SiO₂/largely crystalline HfO₂ with an oxide layer of 75% Al and 25% La", "family": "dipole layers between amorphous silica and largely crystalline hafnia", "design": {"dopant": "Al", "codopant": "La", "share": 25}, "added_cations_1e14_per_cm2": {"Al": 5.44, "La": 1.81}, "method": "Learned potentials made this structure. NEP89 quenched the two films, and PET-MAD relaxed them, and then, with every mass set to 25 u, melted the middle of the stack at 5000 K, held it at 3200 K for 4.5 ps, cooled it to 1400 K in 9 ps and then to 100 K, and relaxed it. r²SCAN at 500 eV (PAW, Γ point, dipole correction) then relaxed it for up to 12 steps, towards 0.12 eV/Å. Atoms tagged 0 stayed where the potentials put them, and those tagged 2 moved as one body. The undoped stacks' and crystalline oxides' values were calculated beforehand in the DFT code, with the same PAW files. A threshold shift is the vacuum step of a blank, which is the same stack with a layer of HfO₂, less this stack's.", "check_against_measurements": "This method missed its check: for six elements, differences between mean shifts were 0.32 V off, where 0.25 was allowed and predicting no change gives 0.44. That supports a large change's direction, and not its size. The other quantities are unchecked. Measured with Al alone, in other stacks: +40 mV for each 10¹⁴/cm² (Suarez-Segovia et al., IEEE Electron Device Letters), and +0.12 V for 0.56 nm of its oxide (Zheng et al., IEEE Transactions on Electron Devices, 2022).", "limits": "There is no silicon channel, gate metal or fixed charge, and the layer was put at the interface by hand. The potentials have no explicit long-range electrostatics. PET-MAD's energies favour large dipoles more than r²SCAN's do, so it probably exaggerates differences between layers. The slab's free faces can set its gap. The melt's height is fixed by an assumed volume for each oxide, which the added thickness mostly repeats.", "note": "This is one small glass. Its step scatters from glass to glass by 0.6 to 1.2 V, depending on the layer, so only the mean of many is a prediction. A state's shares are as the DFT code divides it among the atoms, and another division would give other shares.", "zero_of_the_shifts": "The blank only adds HfO₂ to HfO₂, which should shift nothing, yet its vacuum step lies 0.26 ± 0.05 V from that of the stack with no layer, for an unknown cause. So the zero of these shifts is unsure by about that much, and those from the blank were mostly more negative than the measured ones. This layer's mean shift is negative from the blank and positive from the stack with no layer, so the calculation doesn't show which way it moves a threshold.", "threshold_shift_of_all_cells_V": {"mean": -0.22, "standard_error": 0.081, "cells": 126, "mean_from_the_stack_with_no_layer": 0.052}, "r2SCAN": {"vacuum_step_hafnia_less_silica_eV": -0.856, "slab_gap_eV": 4.169, "highest_filled_state_shares": {"O": 0.96, "Si": 0.0, "Hf": 0.04, "Al": 0.0, "La": 0.0}, "lowest_empty_state_shares": {"O": 0.39, "Si": 0.0, "Hf": 0.59, "Al": 0.0, "La": 0.01}, "threshold_shift_V": -1.05, "largest_force_left_eV_per_angstrom": 0.103, "dopants": {"Al": {"effective_coordination_number": 3.96, "oxygen_bond_angstrom": 1.771, "share_of_its_oxygens_on_Si": 0.4, "share_of_its_oxygens_on_Hf": 0.5}, "La": {"effective_coordination_number": 4.78, "oxygen_bond_angstrom": 2.39, "share_of_its_oxygens_on_Si": 0.36, "share_of_its_oxygens_on_Hf": 0.73}}, "Si_O_Si_bridges": 40, "oxygens_on_one_Si": 16, "O_O_bonds": 0}, "structure_from_the_learned_potentials": {"cell_angstrom": [10.5, 10.5, 29.0], "elements": "O O O O O Si O Si O O O O Si O Si O Si O Si O O O O Si O Si Si Si O Si O O O Si O Si Si O Si Si O O Si O O Si O Si O O O O O O O Si Si O O O O Si O O O O O O Si O O Si O Hf O O O O Hf Hf O O Hf O O Hf O O Hf O Hf O O O O O Hf O Hf O O O O O O O Hf O O O Hf Hf Hf O O Hf O Hf Hf O O O Hf Hf Hf O O O O O O Hf Hf Hf O O Hf O O O O O O Hf O Al O O O O Al Al La O O O La O O O Al Al Al O", "tags": "00010111010101100110000000010110111000000010110111001100010111111011110112222121121122112121222212112222122121122112121222111122211211121111121211111111111111111111", "positions_angstrom": [[1.98, 3.914, 7.988], [7.871, 2.614, 8.106], [5.545, 5.747, 6.61], [5.129, 8.181, 10.438], [4.013, 0.08, 6.03], [2.807, 1.762, 13.914], [3.55, 4.751, 10.91], [10.301, 6.145, 11.114], [9.98, 6.447, 5.228], [7.235, 4.265, 12.796], [4.756, 4.007, 8.378], [7.986, 8.344, 12.441], [0.583, 4.335, 8.718], [7.447, 9.205, 9.966], [4.357, 9.094, 11.517], [0.914, 9.46, 8.968], [7.845, 2.907, 6.491], [0.978, 7.202, 11.453], [2.897, 0.921, 9.873], [8.814, 4.104, 5.97], [8.344, 1.584, 5.656], [6.611, 7.559, 8.287], [1.002, 4.284, 5.574], [5.262, 9.753, 6.646], [1.362, 9.98, 6.454], [8.335, 0.04, 6.178], [10.143, 5.045, 6.069], [0.15, 10.432, 10.128], [5.351, 8.254, 6.022], [5.62, 9.951, 17.811], [1.405, 0.859, 10.559], [2.798, 0.661, 8.282], [9.844, 5.439, 12.491], [8.572, 8.509, 10.96], [2.107, 0.361, 13.424], [9.176, 7.733, 5.867], [5.084, 4.227, 6.808], [10.095, 8.07, 7.163], [2.203, 3.553, 6.4], [0.196, 9.522, 7.519], [6.27, 3.27, 6.24], [4.989, 9.603, 8.233], [1.227, 9.885, 14.354], [9.394, 0.018, 7.433], [9.351, 0.854, 9.784], [4.378, 3.749, 9.945], [2.123, 1.965, 6.095], [1.981, 7.385, 12.675], [9.916, 9.431, 11.16], [6.649, 1.709, 12.158], [6.756, 10.362, 6.517], [8.835, 9.25, 5.249], [3.243, 8.204, 12.201], [5.354, 9.564, 12.718], [10.26, 2.956, 8.89], [2.582, 0.539, 6.682], [6.294, 7.138, 6.74], [3.796, 10.381, 10.738], [7.734, 7.048, 6.059], [1.659, 4.6, 19.012], [8.336, 3.105, 10.674], [6.991, 3.143, 11.569], [4.45, 1.563, 13.929], [2.396, 2.979, 12.978], [3.616, 2.33, 10.075], [10.331, 5.324, 7.671], [5.83, 3.697, 10.646], [0.535, 5.085, 10.131], [8.886, 2.337, 9.358], [10.231, 10.358, 14.613], [3.7, 4.014, 5.992], [6.046, 8.721, 9.227], [4.357, 4.603, 13.964], [1.823, 7.322, 22.244], [5.321, 0.639, 23.772], [0.073, 0.952, 21.945], [5.32, 3.446, 23.71], [10.199, 3.835, 17.431], [8.824, 2.072, 22.239], [3.525, 8.689, 16.553], [1.774, 5.276, 15.831], [1.821, 0.639, 23.767], [3.568, 3.467, 19.656], [8.378, 2.111, 16.284], [5.325, 8.699, 23.718], [5.324, 7.323, 22.248], [9.053, 4.968, 15.073], [1.882, 2.279, 20.165], [3.574, 9.987, 23.343], [0.162, 6.505, 17.671], [0.075, 9.989, 23.341], [9.401, 4.613, 19.752], [3.573, 0.953, 21.952], [8.824, 5.886, 23.769], [5.318, 5.885, 23.771], [7.077, 8.731, 21.767], [0.078, 6.372, 19.643], [0.073, 6.205, 21.95], [6.982, 8.425, 14.081], [5.147, 7.29, 19.971], [1.822, 5.885, 23.765], [3.573, 6.206, 21.949], [1.819, 3.446, 23.704], [7.072, 6.207, 21.956], [6.921, 0.397, 17.923], [3.566, 3.475, 21.754], [0.07, 4.735, 23.334], [5.24, 2.194, 20.139], [0.073, 8.726, 21.763], [0.492, 1.427, 18.018], [2.184, 0.915, 17.342], [3.569, 4.736, 23.336], [5.322, 2.071, 22.242], [8.919, 1.891, 20.114], [2.554, 9.694, 18.302], [7.074, 9.989, 23.348], [7.296, 3.332, 18.557], [1.822, 2.071, 22.236], [5.223, 6.305, 18.035], [1.826, 8.697, 23.713], [8.822, 3.447, 23.708], [0.068, 3.477, 21.751], [8.734, 1.134, 14.682], [3.524, 8.51, 19.692], [8.261, 4.013, 16.753], [3.573, 7.44, 15.122], [7.071, 3.48, 21.757], [7.073, 0.956, 21.958], [8.825, 8.698, 23.721], [2.325, 5.932, 13.297], [4.415, 5.142, 16.591], [7.071, 4.736, 23.34], [7.505, 5.18, 19.836], [7.041, 1.613, 19.483], [5.095, 4.786, 19.354], [8.828, 0.64, 23.769], [0.108, 2.87, 19.363], [7.26, 5.78, 17.943], [3.459, 2.387, 17.984], [3.405, 7.295, 17.975], [4.998, 9.91, 19.288], [3.582, 8.729, 21.762], [8.723, 6.955, 20.114], [8.824, 7.325, 22.249], [4.542, 0.095, 16.694], [3.359, 5.693, 15.182], [6.223, 6.665, 14.118], [9.094, 7.035, 10.448], [5.634, 8.424, 17.146], [6.636, 3.994, 15.449], [6.114, 4.967, 14.078], [1.068, 4.955, 17.349], [4.871, 2.704, 16.149], [9.242, 2.559, 13.512], [2.532, 1.977, 15.515], [1.181, 8.332, 13.788], [10.186, 6.953, 15.321], [8.403, 8.171, 15.341], [6.99, 0.139, 14.384], [1.762, 7.39, 20.161], [8.991, 4.268, 13.44], [5.777, 0.696, 13.211], [3.14, 4.498, 12.586], [1.911, 9.794, 15.834]]}, "structure_after_r2SCAN": {"cell_angstrom": [10.5, 10.5, 29.0], "elements": "O O O O O Si O Si O O O O Si O Si O Si O Si O O O O Si O Si Si Si O Si O O O Si O Si Si O Si Si O O Si O O Si O Si O O O O O O O Si Si O O O O Si O O O O O O Si O O Si O Hf O O O O Hf Hf O O Hf O O Hf O O Hf O Hf O O O O O Hf O Hf O O O O O O O Hf O O O Hf Hf Hf O O Hf O Hf Hf O O O Hf Hf Hf O O O O O O Hf Hf Hf O O Hf O O O O O O Hf O Al O O O O Al Al La O O O La O O O Al Al Al O", "tags": "00010111010101100110000000010110111000000010110111001100010111111011110112222121121122112121222212112222122121122112121222111122211211121111121211111111111111111111", "positions_angstrom": [[1.98, 3.914, 7.988], [7.871, 2.614, 8.106], [5.545, 5.747, 6.61], [5.123, 8.176, 10.426], [4.013, 0.08, 6.03], [2.794, 1.75, 13.851], [3.501, 4.762, 10.855], [10.282, 6.164, 11.089], [9.98, 6.447, 5.228], [7.225, 4.271, 12.785], [4.756, 4.007, 8.378], [7.951, 8.365, 12.429], [0.583, 4.335, 8.718], [7.438, 9.222, 9.955], [4.339, 9.083, 11.502], [0.914, 9.46, 8.968], [7.845, 2.907, 6.491], [0.97, 7.219, 11.393], [2.886, 0.92, 9.872], [8.814, 4.104, 5.97], [8.344, 1.584, 5.656], [6.611, 7.559, 8.287], [1.002, 4.284, 5.574], [5.262, 9.753, 6.646], [1.362, 9.98, 6.454], [8.335, 0.04, 6.178], [10.143, 5.045, 6.069], [0.14, 10.437, 10.124], [5.351, 8.254, 6.022], [5.617, 9.902, 17.72], [1.392, 0.871, 10.546], [2.798, 0.661, 8.282], [9.822, 5.462, 12.466], [8.554, 8.52, 10.956], [2.137, 0.328, 13.362], [9.176, 7.733, 5.867], [5.084, 4.227, 6.808], [10.095, 8.07, 7.163], [2.203, 3.553, 6.4], [0.196, 9.522, 7.519], [6.27, 3.27, 6.24], [4.989, 9.603, 8.233], [1.226, 9.876, 14.285], [9.394, 0.018, 7.433], [9.338, 0.865, 9.788], [4.362, 3.752, 9.936], [2.123, 1.965, 6.095], [1.956, 7.372, 12.632], [9.9, 9.439, 11.155], [6.649, 1.707, 12.109], [6.756, 10.362, 6.517], [8.835, 9.25, 5.249], [3.238, 8.17, 12.175], [5.327, 9.569, 12.701], [10.26, 2.956, 8.89], [2.582, 0.539, 6.682], [6.294, 7.138, 6.74], [3.771, 10.365, 10.724], [7.734, 7.048, 6.059], [1.613, 4.543, 18.977], [8.318, 3.14, 10.652], [6.98, 3.163, 11.559], [4.439, 1.578, 13.87], [2.376, 2.969, 12.92], [3.622, 2.32, 10.072], [10.331, 5.324, 7.671], [5.795, 3.717, 10.668], [0.518, 5.087, 10.125], [8.882, 2.348, 9.36], [10.244, 10.394, 14.512], [3.7, 4.014, 5.992], [6.044, 8.724, 9.224], [4.339, 4.618, 13.894], [1.801, 7.207, 22.187], [5.299, 0.524, 23.715], [0.051, 0.837, 21.889], [5.298, 3.331, 23.653], [10.18, 3.789, 17.394], [8.802, 1.957, 22.182], [3.51, 8.654, 16.491], [1.756, 5.262, 15.792], [1.799, 0.524, 23.71], [3.551, 3.377, 19.611], [8.386, 2.078, 16.23], [5.302, 8.584, 23.661], [5.302, 7.208, 22.192], [9.041, 4.985, 15.058], [1.858, 2.196, 20.107], [3.552, 9.873, 23.286], [0.135, 6.449, 17.635], [0.053, 9.875, 23.285], [9.363, 4.518, 19.716], [3.55, 0.838, 21.895], [8.801, 5.772, 23.712], [5.296, 5.77, 23.715], [7.055, 8.616, 21.71], [0.069, 6.274, 19.604], [0.051, 6.09, 21.893], [6.943, 8.444, 14.073], [5.123, 7.212, 19.911], [1.799, 5.771, 23.708], [3.55, 6.091, 21.892], [1.797, 3.331, 23.648], [7.05, 6.092, 21.9], [6.903, 0.369, 17.823], [3.544, 3.361, 21.698], [0.048, 4.62, 23.277], [5.209, 2.108, 20.077], [0.05, 8.611, 21.707], [0.465, 1.36, 17.95], [2.158, 0.866, 17.274], [3.547, 4.621, 23.279], [5.3, 1.956, 22.186], [8.895, 1.793, 20.052], [2.533, 9.648, 18.246], [7.052, 9.874, 23.291], [7.261, 3.254, 18.497], [1.8, 1.956, 22.179], [5.206, 6.245, 17.976], [1.804, 8.582, 23.656], [8.8, 3.332, 23.651], [0.046, 3.362, 21.694], [8.726, 1.136, 14.614], [3.501, 8.447, 19.63], [8.247, 3.968, 16.716], [3.552, 7.423, 15.048], [7.049, 3.365, 21.7], [7.051, 0.842, 21.901], [8.802, 8.583, 23.664], [2.278, 5.914, 13.246], [4.403, 5.125, 16.504], [7.049, 4.622, 23.284], [7.484, 5.108, 19.796], [7.019, 1.536, 19.415], [5.049, 4.708, 19.271], [8.806, 0.525, 23.712], [0.078, 2.786, 19.307], [7.243, 5.716, 17.905], [3.412, 2.357, 17.905], [3.408, 7.26, 17.907], [5.0, 9.826, 19.202], [3.56, 8.614, 21.705], [8.705, 6.856, 20.065], [8.802, 7.21, 22.192], [4.519, 0.06, 16.629], [3.328, 5.68, 15.12], [6.249, 6.658, 14.123], [9.071, 7.05, 10.432], [5.632, 8.381, 17.044], [6.618, 3.965, 15.412], [6.093, 4.967, 14.059], [1.047, 4.9, 17.299], [4.85, 2.674, 16.102], [9.235, 2.582, 13.478], [2.488, 1.943, 15.446], [1.15, 8.324, 13.732], [10.161, 6.984, 15.326], [8.405, 8.254, 15.285], [6.963, 0.162, 14.348], [1.758, 7.292, 20.104], [8.98, 4.289, 13.424], [5.767, 0.703, 13.165], [3.108, 4.495, 12.534], [1.889, 9.754, 15.772]]}, "run_times": ["melt and quench of 2 cells with the learned potential PET-MAD, 64 runs (164 atoms): 3,128 to 5,920 s each on 4 vCPUs (AMD EPYC).", "r²SCAN relaxation, 128 runs (164 atoms): 128 to 1,549 s each on 16 vCPUs (AMD EPYC, Intel Xeon).", "HSE06 single point, 4 runs (164 atoms): 584 to 747 s each on 16 vCPUs (Intel Xeon)."]}